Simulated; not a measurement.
{"formula": "Ca2Pd3Au9", "space_group": "C222", "property": "relaxed structure and formation energy", "method": {"name": "r²SCAN", "program": "dft", "known_error": "On alloys and other crystals with few anions or none in our tests, it missed measured formation enthalpies by 0.05 eV per atom and volumes by 1.5% on average. Its competing phases and elements may have used any of our builds. Put on one zero, their energies agreed within 0.13 meV per atom in nine of ten, but about one magnetic run in fifty ended in another state."}, "notes": ["A learned potential took the relaxation's first steps, and DFT finished it. No distortion of lower symmetry was looked for, except any that an order of spins or orbitals brings, so the crystal may be unstable against one.", "The values with spin–orbit coupling rest on a further run, with no atom moved. All the others leave it out.", "The hull is built from a list of measured and predicted phases of these elements, in the same method. Most of those were relaxed by a learned potential and then loosely by DFT, which in a few left the potential's cell as it was.", "In our tests the cohesive energies of 22 transition metals missed by 0.4 eV per atom on average, and a compound carries its elements' errors in proportion.", "The states at the Fermi level are averaged over about 0.1 eV.", "A label such as Pd1 counts that element's sites, in the structure's order.", "The formation energy is relative to fcc Ca, fcc Pd (ferromagnetic in r²SCAN, unlike the real metal; the moments lower that metal by about 10 meV per Pd atom) and fcc Au.", "Our list of phases has no other structure of this formula, so none was compared."], "values": {"formation_energy_eV_per_atom": -0.447, "energy_above_hull_meV_per_atom": 0, "cohesive_energy_eV_per_atom": 3.82, "band_gap_eV": 0.0, "states_at_fermi_level_per_eV_per_atom": 0.21, "unenhanced_sommerfeld_coefficient_mJ_per_K2_per_mol_of_atoms": 0.49, "density_g_per_cm3": 13.72, "volume_Å3_per_atom": 18.77, "magnetic_order": "none", "formation_energy_with_spin_orbit_eV_per_atom": -0.447, "band_gap_with_spin_orbit_eV": 0.0, "states_at_fermi_level_with_spin_orbit_per_eV_per_atom": 0.21, "dimensions_of_bonding": 3, "is_polar": false, "nearest_neighbours_Å": {"Pd–Au": 2.71, "Pd–Pd": 2.71, "Au–Au": 2.78, "Ca–Au": 2.94}, "neighbours": {"Ca": "12 Au at 2.94 to 3.37 Å", "Pd1 and Pd2": "2 Pd at 2.71 Å and 8 Au at 2.82 to 2.85 Å", "Pd3": "10 Au (2 at 2.71, 4 at 2.86 and 4 at 2.88 Å)", "Au1": "2 Pd at 2.71 Å and 8 Au (4 at 2.86 and 4 at 2.89 Å)", "Au2": "4 Au (2 at 2.78 and 2 at 2.86 Å), 4 Pd at 2.85 Å and 3 Ca (1 at 2.94 and 2 at 3.37 Å)", "Au3": "6 Au (2 at 2.78, 2 at 2.86 and 2 at 2.91 Å), 2 Pd at 2.86 Å and 3 Ca (1 at 2.98 and 2 at 3.32 Å)", "Au4": "5 Au at 2.78 to 2.91 Å, 3 Pd (1 at 2.82, 1 at 2.83 and 1 at 2.88 Å) and 3 Ca (1 at 2.96, 1 at 3.34 and 1 at 3.36 Å)"}, "shortest_distances_of_other_pairs_Å": {"Ca–Pd": 3.73}, "lowest_mixture_of_other_formulas": [{"formula": "CaPdAu5", "space_group": "I-4m2", "share_of_atoms": 0.5, "formation_energy_eV_per_atom": -0.429, "structure_is_by_analogy": true}, {"formula": "CaPd2Au4", "space_group": "I4/mmm", "share_of_atoms": 0.5, "formation_energy_eV_per_atom": -0.456, "structure_is_from": "OQMD"}], "energy_above_that_mixture_meV_per_atom": -4}, "structure": {"cell": {"a": 5.415, "b": 9.856, "c": 9.849}, "sites": [["Ca", "4k", 0.25, 0.25, 0.7484], ["Pd", "2a", 0, 0, 0], ["Pd", "2b", 0, 0.5, 0], ["Pd", "2c", 0.5, 0, 0.5], ["Au", "2d", 0, 0, 0.5], ["Au", "4k", 0.25, 0.25, 0.047], ["Au", "4k", 0.25, 0.25, 0.4458], ["Au", "8l", 0.2476, 0.4496, 0.2464]], "relaxed_in": "r²SCAN", "before_relaxation": {"source": "a guess, made by putting other elements into another crystal's structure, and relaxing or resizing it with learned potentials", "space_group": "C222", "cell": {"a": 5.438, "b": 9.895, "c": 9.89}, "sites": [["Ca", "4k", 0.25, 0.25, 0.7483], ["Pd", "2a", 0, 0, 0], ["Pd", "2b", 0, 0.5, 0], ["Pd", "2c", 0.5, 0, 0.5], ["Au", "2d", 0, 0, 0.5], ["Au", "4k", 0.25, 0.25, 0.0474], ["Au", "4k", 0.25, 0.25, 0.4468], ["Au", "8l", 0.2477, 0.4504, 0.2467]]}}, "notes_on_the_results": {"notes": ["The relaxed crystal is itself among the listed phases, one built by analogy with a form of Ca₂Au₉Zn₃.", "No lower state came from starting with parallel spins."]}, "run_times": {"relaxation_and_ground_state": ["The learned potential PET-MAD, first guess at the structure, which DFT may not use (14 atoms): 10 s on 4 vCPUs (AMD EPYC).", "r²SCAN single point, 2 runs (14 atoms): 24 s (144 k-points, light settings) and 29 s (48 k-points, spin-polarised) on 4 vCPUs (AMD EPYC).", "r²SCAN single point, 3 runs (14 atoms): from 10 s (144 k-points, spin-polarised, light settings) to 21 s (405 k-points) on 16 vCPUs (AMD EPYC), summing to 46 s.", "r²SCAN relaxation (14 atoms, 180 k-points, 5 steps): 23 s on 16 vCPUs (AMD EPYC).", "r²SCAN single point with band energies (14 atoms, 180 k-points, bands at 148 k-points): 32 s on 16 vCPUs (AMD EPYC).", "r²SCAN single point with density of states (14 atoms, 81 k-points, 648-point k-mesh for the density of states): 24 s on 16 vCPUs (AMD EPYC).", "r²SCAN+SOC single point with density of states (14 atoms, 81 k-points, 648-point k-mesh for the density of states): 1.8 min on 16 vCPUs (AMD EPYC).", "Together these used 66 vCPU-minutes."]}}